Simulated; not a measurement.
{"formula": "LaCo3", "space_group": "R-3m", "property": "plasma frequency and Fermi velocity", "method": {"name": "r²SCAN", "program": "The DFT code and BoltzTraP2 26.3.1", "known_error": "In our tests on 28 metals, its plasma frequencies missed the measured ones by 13% in the median and were mostly too high, most of all in the magnets Fe and FeSn, at 1.7 and 2.6 times the measured."}, "notes": ["BoltzTraP2 interpolated the bands from 1128 irreducible k-points. The sums over the Fermi surface are at 300 K, without spin–orbit coupling. The plasma frequency is Drude's, unscreened. All electrons are taken to have one mean free path λ, which isn't calculated. Correlations that make electrons heavier are left out.", "These are the figures of the magnetic order that is given, and can change much with that order.", "The remaining notes are on the crystal's structure and ground state.", "r²SCAN can give a metal moments that are too large, or that the real one lacks, and can choose the wrong order."], "caution": "The crystal's structure or ground state is in some doubt; see the notes after the results.", "values": {"plasma_frequency_eV": 3.13, "rms_fermi_velocity_1e5_m_per_s": 2.87, "resistivity_times_mean_free_path_1e-16_ohm_m2": 16.2, "lowest_plasma_frequency_eV": 1.84, "highest_plasma_frequency_eV": 3.61, "resistivity_times_mean_free_path_along_best_axis_1e-16_ohm_m2": 12.4, "resistivity_times_mean_free_path_along_worst_axis_1e-16_ohm_m2": 41.7}, "structure": {"cell": {"a": 4.073, "c": 15.129}, "sites": [["La", "3a", 0, 0, 0], ["Co", "3b", 0, 0, 0.5], ["Co", "6c", 0, 0, 0.1865]], "relaxed_in": "r²SCAN", "starting_structure": "a calculated one from the Alexandria database"}, "ground_state": {"method": "r²SCAN", "program": "dft", "energy_above_hull_meV_per_atom": 0, "magnetic_order": "antiferromagnetic"}, "notes_on_the_results": {"notes": ["The plasma frequency is 3.61 eV in the ab plane and 1.84 along c, with a root mean square of 3.13. On their own k-mesh, these sums have 0.83 states per eV and atom at the Fermi level.", "The resistivity times λ is 12.4 × 10⁻¹⁶ Ω m² in the ab plane and 41.7 along c, with a harmonic mean of 16.2.", "The remaining notes are on the crystal's structure and ground state.", "Learned potentials relaxed some other structures of this formula and put them higher, and DFT didn't calculate them, so one may still be lower."]}, "run_times": {"this_property": ["r²SCAN single point with band energies, 8 runs (8 atoms, 2,000 k-points, spin-polarised): from 22 s (bands at 72 k-points) to 43 s (bands at 320 k-points) on 16 vCPUs (AMD EPYC), summing to 4.4 min.", "BoltzTraP2, band interpolation and Boltzmann transport, 4 runs (8 atoms, 10 bands): from 4 s (72 irreducible k-points) to 11 s (1,128 irreducible k-points) on 4 vCPUs (Intel Xeon), summing to 27 s.", "Together these used 72 vCPU-minutes."]}}